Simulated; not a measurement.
{"formula": "SrRhAl4", "space_group": "Pmma", "property": "orbital make-up of the electronic states", "method": {"name": "r²SCAN, with Löwdin's projections of the states", "program": "our DFT code", "known_error": "In our tests on 61 crystals, our DFT code and VASP agreed within 0.05 eV on a centre and 1 point on a share nine times in ten, but another choice of orbitals often changes a share by 10 to 60% of itself, and typically moves a centre by 0.1 eV, or by 0.3 for an early metal's d and 0.7 for a metal's p."}, "notes": ["Our DFT code projects the states on free atoms' orbitals, made orthogonal by Löwdin's method, and our own script averages over energy, so counts and shares are approximate.", "A shell's centre is the mean energy of the middle 80% of its filled states, over all its element's atoms, and its marks are the means around their 10% and 90% points. Its count includes its share of the bonds, so a formally empty shell has one too.", "Energies are from the Fermi level, and states are counted down to −12 eV, or −17 for Al 3p. A shell may have gaps between its marks, so its centre is a mean and needn't be a level. Weight in a distant band can pull a mark far out, and the centre too.", "Densities of states are of both spins, and are converged to about 5%, except beside narrow peaks and in dips. Those at the Fermi level are averaged over about 0.1 eV, so beside a steep edge they take in its tail.", "The rest of the states lies in shells that aren't named, such as most elements' outer s, or in no orbital, as between the atoms. Most metals' empty p shells aren't projected on, so their neighbours' counts and shares take in part of that weight.", "The empty d shell of Sr is projected on for the shares, and not for the counts.", "The d shell of Sr is wide enough to take in part of the neighbours' states, so its weight at the Fermi level can be too high."], "structure": {"cell": {"a": 7.926, "b": 4.102, "c": 7.301}, "sites": [["Sr", "2e", 0.25, 0, 0.3946], ["Rh", "2e", 0.25, 0, 0.8238], ["Al", "2a", 0, 0, 0], ["Al", "2f", 0.25, 0.5, 0.0512], ["Al", "4j", 0.0676, 0.5, 0.7237]], "relaxed_in": "r²SCAN", "starting_structure": "a calculated one, made by putting other elements into a structure from the Materials Project or the Crystallography Open Database and relaxing it with the learned potential PET-OMat"}, "values": {"filled_shells": {"Rh 4d": {"electrons_per_atom": 8.5, "centre_eV": -3.22, "lower_mark_eV": -4.9, "upper_mark_eV": -1.4}, "Al 3p": {"electrons_per_atom": 2.3, "centre_eV": -2.98, "lower_mark_eV": -7.0, "upper_mark_eV": -0.5}}, "states_at_the_fermi_level_per_eV_per_atom": 0.27, "mean_states_per_eV_per_atom_in_ranges_from_the_fermi_level": {"−1.5 to 0 eV": 0.49, "−0.3 to 0 eV": 0.36, "0 to 0.3 eV": 0.21, "0 to 1.5 eV": 0.23}, "shares_at_the_fermi_level_percent": {"Al 3p": 60, "Sr 4d": 16, "Rh 4d": 13, "the rest": 10}, "states_at_the_fermi_level_per_eV_per_atom_of_its_element": {"Sr 4d": 0.27, "Rh 4d": 0.22, "Al 3p": 0.25}}, "ground_state": {"method": "r²SCAN", "program": "our DFT code", "energy_above_hull_meV_per_atom": 3, "magnetic_order": "none"}, "notes_on_the_results": {"notes": ["Within 1.5 eV of the Fermi level the density of states, per eV and atom and averaged over about 0.1 eV, is highest (0.60) at −0.70 eV. Within 1.5 eV of the Fermi level it is lowest (0.11) at +0.75 eV."]}, "run_times": {"this_property": ["Our DFT code, r²SCAN single point with density of states, 2 runs (12 atoms, 225 k-points, 1,296-point k-mesh for the density of states): 18 to 23 s each on 16 vCPUs (AMD EPYC).", "Of these, the runs added for the analysis of the shells (methods run: r²SCAN) used 6.1 vCPU-minutes.", "Of these, the runs added for the analysis of the Fermi level (methods run: r²SCAN) used 4.8 vCPU-minutes.", "A calculation may also rest on runs that weren't added for it."]}}